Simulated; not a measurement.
{"material": "Hf0.5Zr0.5O2 with Mg on 6.25% of the cation sites and Ta on 12.5% of the cation sites, stress-free", "series": ["Hf0.5Zr0.5O2 with n Mg on cation sites and 2n Ta on cation sites, in a cell of 32 formula units, stress-free: the number n changes", "Fluorite oxides with 2 Mg on cation sites and 4 Ta on cation sites, in a cell of 32 formula units, stress-free: the host changes", "Hf0.5Zr0.5O2 with 2 X on cation sites and 4 Ta on cation sites, in a cell of 32 formula units, stress-free: the element X changes"], "method": "Plane-wave PAW DFT in our DFT code, with static nuclei, in a neutral periodic cell of 32 formula units, Hf13Zr13Ta4Mg2O64. Structures were searched with the learned potential PET-MAD, which also proposed the steps, and relaxed on r²SCAN+rVV10's forces at the k-point (¼, ¼, ¼). Values in r²SCAN, PBEsol and LDA are each relaxed again in that functional, on its own lattice, and HSE06's are single points on the r²SCAN+rVV10 structures. Energies, gaps and charges are taken on four k-points that include Γ, after a search for lower electronic states, which also tries spin in the main method, and in the others if the gap is narrow. A gap is between the last filled and the first empty level there, a defect's included. The smooth cutoff is centred at 570 eV, or 510 eV in HSE06. The cell's edges are free and its angles held, but for the monoclinic phase's own. The polar phase's long axis is a, its polar and spacer layers alternate along b, and its polar axis is c. Space groups are those of the pure oxides. Each phase was tested for a plateau by relaxing its atoms further, towards 0.001 eV/Å, and then its cell if they moved, and any fall of over 0.5 meV per formula unit was kept. The cations are in one fixed quasi-random arrangement. Coordinations are Hoppe's effective ones, with their weighted bond lengths. The search for the tetragonal phase leans against forms in which Hf and Zr lose their eighth bond, and of two searches for a sevenfold phase, one that keeps it whole is preferred to one that half collapses. Two cells' levels are lined up by the mean electrostatic potential at their O atoms. There is no vibrational, surface or interface energy.", "known_errors": ["The checks against measurements give mean differences, for r²SCAN+rVV10 unless another method is named. Our marks were set beforehand. A value's is in brackets, and changes between compositions or stresses have to be within 50% of their size, with 80% going the right way.", "The polar phase's lattice constants, against measured ones of HfO2 with Ce, Y or Zr and of ZrO2: 0.6% off on 16 values (mark 1%). This met our marks.", "The HSE06 gap, against a film of Hf0.5Zr0.5O2: 6% too high on 1 value (mark 10%). This met our marks.", "The tetragonal phase's energy over the monoclinic's at 0 K, against the heats of that change in hot HfO2 and ZrO2: 28% too high on 2 values (mark 30%); the change is 98% off. This missed our marks.", "Whether the dopants with which one lab found a high remanent polarisation (Y, La, Sr, Ba, Nd, Sm and Er) favour polar over monoclinic HfO2, at 6.25%, more than those with a low one (Al, Ga, In, Mg, Co and Ni): 42 of 42 pairs go the right way. This met our marks. The order within either group wasn't tested.", "Which way HfO2's phases move with more Y, Sr, Ba, Mg or Ce, against experiment: 5 of 6 go the right way. This met our marks. The wrong one is Mg's.", "Other dopants weren't checked, nor the effects of vacancies or strain.", "VASP's r²SCAN+rVV10 differs by 6% on 23 energies (of 36 meV per formula unit on average).", "In undoped crystals, on 33 energies (of 47 meV per formula unit on average), the differences from the RPA are 6% for r²SCAN+rVV10, 33% for r²SCAN, 13% for PBEsol, 35% for LDA and 50% for HSE06.", "A doped cell's stress-free phases are searched twice, the second time harder. So a lower form may remain.", "Another quasi-random arrangement of the dopants changed 84 energies between phases by 24% on average, and 28 meV per formula unit at most."], "doubts": ["Some of these results are doubtful; see the notes after them."], "energy_over_the_polar_phase_meV_per_formula_unit": {"monoclinic (P2₁/c)": {"r²SCAN+rVV10": -51.6, "r²SCAN": -67.0, "PBEsol": -67.5, "LDA": -56.3, "HSE06": -77.0, "methods_agree_on_the_sign": "yes"}, "antipolar orthorhombic (Pbca)": {"r²SCAN+rVV10": -11.4, "r²SCAN": -6.9, "PBEsol": -9.4, "LDA": -11.6, "HSE06": -4.3, "methods_agree_on_the_sign": "yes"}, "tetragonal (P4₂/nmc)": {"r²SCAN+rVV10": 40.1, "r²SCAN": 39.8, "PBEsol": 37.4, "LDA": 30.8, "HSE06": 38.7, "methods_agree_on_the_sign": "yes"}, "non-polar orthorhombic (Pbcn)": {"r²SCAN+rVV10": 55.9, "r²SCAN": 15.9, "PBEsol": 56.6, "HSE06": -7.1, "methods_agree_on_the_sign": "no among these, but there is no value in LDA"}}, "lowest_of_these": {"r²SCAN+rVV10": "monoclinic", "r²SCAN": "monoclinic", "PBEsol": "monoclinic", "LDA": "monoclinic", "HSE06": "monoclinic"}, "r²SCAN+rVV10_over_the_polar_phase_in_two_other_quasi_random_arrangements_searched_once_meV_per_formula_unit": [{"monoclinic": -47.0, "antipolar": -13.1, "tetragonal": 39.4, "Pbcn": 53.5}, {"monoclinic": -33.5, "antipolar": -15.2, "tetragonal": 46.2, "Pbcn": 44.7}], "changes": {"from": "Hf0.5Zr0.5O2, stress-free", "the monoclinic (P2₁/c) phase's energy over the polar phase's, in meV per formula unit": {"r²SCAN+rVV10": -12.7, "r²SCAN": -11.3, "PBEsol": -11.1, "LDA": -12.1, "HSE06": -11.4, "methods_agree_on_the_sign": "yes"}, "the antipolar orthorhombic (Pbca) phase's energy over the polar phase's, in meV per formula unit": {"r²SCAN+rVV10": 5.4, "r²SCAN": 6.1, "PBEsol": 4.6, "LDA": 4.3, "HSE06": 6.2, "methods_agree_on_the_sign": "yes"}, "the tetragonal (P4₂/nmc) phase's energy over the polar phase's, in meV per formula unit": {"r²SCAN+rVV10": -13.8, "r²SCAN": -16.6, "PBEsol": -13.1, "LDA": -8.4, "HSE06": -15.5, "methods_agree_on_the_sign": "yes"}, "the non-polar orthorhombic (Pbcn) phase's energy over the polar phase's, in meV per formula unit": {"r²SCAN+rVV10": -32.4, "r²SCAN": -30.6, "PBEsol": -28.9, "HSE06": -26.6, "methods_agree_on_the_sign": "yes among these, but there is no value in LDA"}, "the polar phase's gap, in eV": {"r²SCAN+rVV10": -0.63, "r²SCAN": -0.59, "PBEsol": -0.55, "LDA": -0.61, "HSE06": -0.68, "methods_agree_on_the_sign": "yes"}, "the polar phase's last filled and first empty levels, in eV": {"HSE06": [0.23, -0.44]}}, "phases": {"polar orthorhombic (Pca2₁)": {"search": "PET-MAD relaxed 51 starts, of which 51 kept this phase, and r²SCAN+rVV10 refined 2.", "r²SCAN+rVV10": {"a_b_c_A": [5.236, 5.008, 5.044], "volume_per_cation_site_A3": 33.06, "by_element": {"Ta": {"coordination": 6.5, "bond_A": 2.041, "bader_charge_e": 3.03}, "Hf": {"coordination": 6.7, "bond_A": 2.127, "bader_charge_e": 2.73}, "Zr": {"coordination": 6.6, "bond_A": 2.137, "bader_charge_e": 2.69}, "Mg": {"coordination": 6.2, "bond_A": 2.146, "bader_charge_e": 1.78}, "O": {"coordination": 3.3, "bond_A": 2.118, "bader_charge_e": -1.35}}, "mean_anion_shifts_from_fluorite_A": {"tetragonal_along_a": 0.356, "polar_along_c": 0.275, "antipolar_along_c": 0.289}, "rms_shift_from_the_pure_phase_A": 0.09}, "r²SCAN": {"a_b_c_A": [5.256, 5.02, 5.059]}, "PBEsol": {"a_b_c_A": [5.229, 5.005, 5.039]}, "LDA": {"a_b_c_A": [5.182, 4.967, 4.995]}, "gap_eV": {"r²SCAN+rVV10": 3.95, "r²SCAN": 3.99, "PBEsol": 3.48, "LDA": 3.44, "HSE06": 5.04}}, "monoclinic (P2₁/c)": {"search": "PET-MAD relaxed 51 starts, of which 51 kept this phase, and r²SCAN+rVV10 refined 2.", "r²SCAN+rVV10": {"a_b_c_A": [5.257, 5.08, 5.177], "angles_deg": [90.0, 90.0, 99.2], "volume_per_cation_site_A3": 34.11, "by_element": {"Ta": {"coordination": 6.3, "bond_A": 2.032, "bader_charge_e": 3.02}, "Hf": {"coordination": 6.7, "bond_A": 2.123, "bader_charge_e": 2.72}, "Zr": {"coordination": 6.7, "bond_A": 2.134, "bader_charge_e": 2.68}, "Mg": {"coordination": 6.4, "bond_A": 2.153, "bader_charge_e": 1.78}, "O": {"coordination": 3.4, "bond_A": 2.117, "bader_charge_e": -1.34}}}, "r²SCAN": {"a_b_c_A": [5.293, 5.103, 5.173], "angles_deg": [90.0, 90.0, 99.4]}, "PBEsol": {"a_b_c_A": [5.267, 5.087, 5.164], "angles_deg": [90.0, 90.0, 99.6]}, "LDA": {"a_b_c_A": [5.208, 5.038, 5.133], "angles_deg": [90.0, 90.0, 99.5]}, "gap_eV": {"r²SCAN+rVV10": 4.03, "r²SCAN": 4.02, "PBEsol": 3.49, "LDA": 3.48, "HSE06": 5.11}, "last_filled_and_first_empty_levels'_shifts_from_the_polar_phase_eV": {"HSE06": [-0.14, -0.07]}}, "antipolar orthorhombic (Pbca)": {"search": "PET-MAD relaxed 51 starts, of which 51 kept this phase, and r²SCAN+rVV10 refined 2.", "r²SCAN+rVV10": {"a_b_c_A": [5.214, 4.986, 5.045], "volume_per_cation_site_A3": 32.79, "by_element": {"Ta": {"coordination": 6.6, "bond_A": 2.044, "bader_charge_e": 3.03}, "Hf": {"coordination": 6.8, "bond_A": 2.131, "bader_charge_e": 2.73}, "Zr": {"coordination": 6.7, "bond_A": 2.141, "bader_charge_e": 2.69}, "Mg": {"coordination": 6.5, "bond_A": 2.167, "bader_charge_e": 1.78}, "O": {"coordination": 3.4, "bond_A": 2.122, "bader_charge_e": -1.34}}}, "r²SCAN": {"a_b_c_A": [5.224, 5.0, 5.059]}, "PBEsol": {"a_b_c_A": [5.21, 4.983, 5.04]}, "LDA": {"a_b_c_A": [5.17, 4.943, 4.997]}, "gap_eV": {"r²SCAN+rVV10": 3.74, "r²SCAN": 3.76, "PBEsol": 3.28, "LDA": 3.25, "HSE06": 4.83}, "last_filled_and_first_empty_levels'_shifts_from_the_polar_phase_eV": {"HSE06": [0.08, -0.14]}}, "tetragonal (P4₂/nmc)": {"search": "PET-MAD relaxed 75 starts, of which 74 kept this phase, and r²SCAN+rVV10 refined 5.", "r²SCAN+rVV10": {"a_b_c_A": [5.186, 5.042, 5.057], "volume_per_cation_site_A3": 33.05, "by_element": {"Ta": {"coordination": 6.2, "bond_A": 2.021, "bader_charge_e": 3.04}, "Hf": {"coordination": 6.3, "bond_A": 2.118, "bader_charge_e": 2.73}, "Zr": {"coordination": 6.7, "bond_A": 2.148, "bader_charge_e": 2.7}, "Mg": {"coordination": 4.9, "bond_A": 2.06, "bader_charge_e": 1.77}, "O": {"coordination": 3.2, "bond_A": 2.113, "bader_charge_e": -1.35}}, "rms_shift_from_the_pure_phase_A": 0.24, "share_of_Hf_and_Zr_with_eight_bonds_of_those_that_vacancies_allow": 0.69}, "r²SCAN": {"a_b_c_A": [5.21, 5.052, 5.068]}, "PBEsol": {"a_b_c_A": [5.173, 5.037, 5.054]}, "LDA": {"a_b_c_A": [5.112, 4.999, 5.015]}, "gap_eV": {"r²SCAN+rVV10": 4.04, "r²SCAN": 4.08, "PBEsol": 3.56, "LDA": 3.52, "HSE06": 5.17}, "last_filled_and_first_empty_levels'_shifts_from_the_polar_phase_eV": {"HSE06": [-0.18, -0.05]}}, "non-polar orthorhombic (Pbcn)": {"search": "PET-MAD relaxed 51 starts, of which 51 kept this phase, and r²SCAN+rVV10 refined 3.", "r²SCAN+rVV10": {"a_b_c_A": [5.677, 4.909, 5.181], "volume_per_cation_site_A3": 36.09, "by_element": {"Ta": {"coordination": 5.7, "bond_A": 1.986, "bader_charge_e": 3.05}, "Hf": {"coordination": 5.8, "bond_A": 2.076, "bader_charge_e": 2.73}, "Zr": {"coordination": 5.6, "bond_A": 2.087, "bader_charge_e": 2.69}, "Mg": {"coordination": 5.9, "bond_A": 2.096, "bader_charge_e": 1.77}, "O": {"coordination": 2.8, "bond_A": 2.068, "bader_charge_e": -1.35}}}, "r²SCAN": {"a_b_c_A": [5.72, 4.905, 5.205]}, "PBEsol": {"a_b_c_A": [5.686, 4.904, 5.18]}, "gap_eV": {"r²SCAN+rVV10": 4.25, "r²SCAN": 4.24, "PBEsol": 3.8, "HSE06": 5.35}, "last_filled_and_first_empty_levels'_shifts_from_the_polar_phase_eV": {"HSE06": [-0.2, 0.11]}}}, "r²SCAN+rVV10_structure_of_the_polar_phase": {"cell_A": [[10.471, 0.0, 0.0], [0.0, 10.017, 0.0], [0.0, 0.0, 10.087]], "fractional_positions": {"Ta": "0.0185 0.0095 0.0020; 0.5154 0.5087 0.4956; 0.4802 0.7426 0.7502; 0.7306 0.5051 0.2455", "Hf": "0.0175 0.0073 0.4992; 0.9812 0.2406 0.7490; 0.0191 0.5067 0.4959; 0.9866 0.7371 0.2475; 0.2653 0.2416 0.5005; 0.2652 0.7365 0.4931; 0.4820 0.2409 0.7467; 0.5148 0.5071 0.0045; 0.4812 0.7401 0.2501; 0.7332 0.0078 0.7494; 0.7641 0.2405 0.9960; 0.7638 0.2372 0.4957; 0.7651 0.7456 0.0018", "Zr": "0.9902 0.2446 0.2509; 0.0179 0.5073 0.0023; 0.9855 0.7390 0.7459; 0.2402 0.0119 0.2492; 0.2353 0.0091 0.7535; 0.2758 0.2532 0.0167; 0.2319 0.5045 0.7493; 0.2632 0.7358 0.0042; 0.5142 0.0140 0.0018; 0.5132 0.0149 0.4902; 0.7333 0.0103 0.2475; 0.7338 0.5083 0.7492; 0.7668 0.7418 0.4977", "Mg": "0.2336 0.5002 0.2603; 0.4812 0.2501 0.2585", "O": "0.1339 0.1415 0.1222; 0.1177 0.1438 0.3759; 0.1327 0.1456 0.6268; 0.1053 0.1346 0.8763; 0.0670 0.4076 0.1766; 0.1808 0.4063 0.4383; 0.0600 0.4111 0.6818; 0.1815 0.4091 0.9260; 0.1241 0.6512 0.1212; 0.1176 0.6458 0.3746; 0.1349 0.6430 0.6227; 0.1155 0.6455 0.8728; 0.0621 0.9146 0.1756; 0.1842 0.9093 0.4331; 0.0670 0.9097 0.6809; 0.1822 0.9145 0.9399; 0.3832 0.0987 0.1260; 0.3672 0.1115 0.3771; 0.3830 0.1003 0.6266; 0.3668 0.1111 0.8751; 0.3262 0.3466 0.1766; 0.4381 0.3482 0.4483; 0.3137 0.3356 0.6828; 0.4380 0.3454 0.9221; 0.3911 0.6152 0.1189; 0.3749 0.5978 0.3790; 0.3923 0.6064 0.6233; 0.3660 0.6076 0.8697; 0.3139 0.8371 0.1842; 0.4312 0.8398 0.4284; 0.3167 0.8308 0.6847; 0.4333 0.8417 0.9174; 0.6426 0.1382 0.1175; 0.6199 0.1493 0.3715; 0.6308 0.1395 0.6228; 0.6181 0.1484 0.8706; 0.5755 0.4162 0.1852; 0.6835 0.4177 0.4294; 0.5639 0.4129 0.6705; 0.6848 0.4143 0.9308; 0.6410 0.6426 0.1280; 0.6159 0.6383 0.3733; 0.6272 0.6470 0.6242; 0.6077 0.6494 0.8736; 0.5673 0.9044 0.1769; 0.6804 0.9086 0.4294; 0.5626 0.8996 0.6846; 0.6850 0.9103 0.9278; 0.8918 0.1092 0.1189; 0.8682 0.1021 0.3738; 0.8812 0.1039 0.6235; 0.8660 0.1000 0.8759; 0.8128 0.3444 0.1853; 0.9297 0.3382 0.4326; 0.8095 0.3352 0.6821; 0.9308 0.3392 0.9281; 0.8760 0.5978 0.1277; 0.8632 0.6011 0.3696; 0.8823 0.6029 0.6222; 0.8631 0.6148 0.8753; 0.8186 0.8386 0.1796; 0.9348 0.8371 0.4310; 0.8155 0.8391 0.6807; 0.9381 0.8496 0.9366"}}, "notes_on_the_results": {"doubts": ["The cell that is listed as tetragonal is so only on average. It has distorted with the cell's own period, and only 69% of the Hf and Zr that could have eight bonds keep them. An undistorted tetragonal phase would lie higher.", "In LDA, the Pbcn phase relaxed to a structure nearer to the polar phase. It ended 0.09 Å rms from the pure polar phase, with 0 atoms over 0.7 Å from its sites, and 2% of the way to the monoclinic phase."]}, "run_times": ["one phase's search with PET-MAD, and its r²SCAN+rVV10 relaxations in our DFT code, 20 runs (96 atoms): 138 to 600 s each on 8 vCPUs (AMD EPYC, AMD EPYC 9755, Intel Xeon).", "tighter r²SCAN+rVV10 relaxations of the phases in our DFT code, 15 runs (96 atoms): 59 to 115 s each on 8 vCPUs (AMD EPYC 9755, Intel Xeon 6975P-C).", "r²SCAN+rVV10 single points in our DFT code, with a search for lower electronic states and Bader charges (96 atoms): 1,924 s on 8 vCPUs (AMD EPYC 9755).", "the phases, bands and saddle relaxed again in r²SCAN, in our DFT code, with steps from PET-MAD (96 atoms): 2,495 s on 8 vCPUs (AMD EPYC 9755).", "tighter r²SCAN relaxations of the phases in our DFT code (96 atoms): 372 s on 8 vCPUs (AMD EPYC 9755).", "r²SCAN single points in our DFT code, with a search for lower electronic states (96 atoms): 971 s on 8 vCPUs (AMD EPYC 9755).", "the phases, bands and saddle relaxed again in PBEsol, in our DFT code, with steps from PET-MAD (96 atoms): 1,278 s on 8 vCPUs (AMD EPYC 9755).", "tighter PBEsol relaxations of the phases in our DFT code (96 atoms): 243 s on 8 vCPUs (AMD EPYC 9755).", "PBEsol single points in our DFT code, with a search for lower electronic states (96 atoms): 226 s on 8 vCPUs (AMD EPYC 9755).", "the phases, bands and saddle relaxed again in LDA, in our DFT code, with steps from PET-MAD (96 atoms): 2,729 s on 8 vCPUs (AMD EPYC 9755).", "tighter LDA relaxations of the phases in our DFT code (96 atoms): 153 s on 8 vCPUs (AMD EPYC 9755).", "LDA single points in our DFT code, with a search for lower electronic states (96 atoms): 171 s on 8 vCPUs (AMD EPYC 9755).", "HSE06 single points in our DFT code, with a search for lower electronic states, 2 runs (96 atoms): 78 s each on one H100.", "r²SCAN+rVV10 single points in our DFT code, with a search for lower electronic states, 3 runs (96 atoms): 185 to 359 s each on 8 vCPUs (AMD EPYC 9755)."]}